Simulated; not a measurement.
{"formula": "Ba3Al3P5", "space_group": "R-3c", "property": "surface energy and band edges", "of": {"face": "(0 0 0 1)", "termination": "3 Ba, with 3 P at 0.43 Å beneath it as cut"}, "method": {"name": "r²SCAN+rVV10 on a slab, with HSE06 for the band edges that are marked so", "program": "dft", "known_error": "In our tests on ten faces, ionisation energies were on average 0.4 eV off in HSE06 and 0.8 in r²SCAN, and up to 1.1 and 1.7 too low (MgO), and seven faces' affinities 0.3 and 0.4 eV off on average, and up to 0.9 and 1.2; the surface energy is untested."}, "notes": ["The band edges are the crystal's own, and leave out the face's states in the gap.", "The cut breaks 16.3 Ba–P (3.20 to 3.76 Å) and 3.3 Al–P (2.40 Å) bonds per nm², for the two new faces together.", "The slab is bare and stoichiometric. A learned potential (PET-OMat) chose its cut and starting positions, from which r²SCAN+rVV10 relaxed it, with its middle held. A reconstruction may have been missed.", "The remaining notes are on the crystal's structure and ground state.", "The gap in r²SCAN+rVV10 is typically 20 to 30% too narrow, by our tests."], "caution": "Some of these results are doubtful; see the notes after them.", "values": {"surface_energy_J_per_m2": 0.85, "ionisation_energy_eV": 3.62, "electron_affinity_eV": 1.9, "ionisation_energy_hse06_eV": 3.82, "electron_affinity_hse06_eV": 1.7, "gap_at_face_eV": 1.61, "empty_surface_states_below_conduction_bottom_eV": 0.11, "tensile_surface_stress_averaged_over_directions_N_per_m": 0.8, "outer_atoms_move_out_from_slab_middle_A": {"Ba": -0.37}}, "structure": {"cell": {"a": 14.593, "c": 29.032}, "sites": [["Ba", "6a", 0, 0, 0.25], ["Ba", "12c", 0, 0, 0.1006], ["Ba", "36f", 0.0231, 0.473, 0.3262], ["Al", "18e", 0.2704, 0, 0.25], ["Al", "36f", 0.0311, 0.4763, 0.0485], ["P", "18e", 0.6347, 0, 0.25], ["P", "36f", 0.0416, 0.2269, 0.9303], ["P", "36f", 0.0634, 0.2018, 0.3116]], "relaxed_in": "r²SCAN+rVV10", "starting_structure": "a measured one from the Crystallography Open Database", "slab": {"atoms": 198, "thickness_A": 29.0, "surface_cell": {"a": 14.59, "b": 14.59, "gamma": 120.0}}}, "ground_state": {"method": "r²SCAN+rVV10", "program": "dft", "energy_above_hull_meV_per_atom": 0, "magnetic_order": "none"}, "notes_on_the_results": {"notes": ["Relaxing moves Ba atoms by up to 2.0 Å, so the values are of a face that has rearranged, and may no longer end as it was cut.", "Another cut of this face gives 0.83 J/m²."]}, "run_times": {"this_property": ["The learned potential PET-OMat, first guess at the structure, which DFT may not use (66 atoms): 9 s on 4 vCPUs (Intel Xeon).", "The learned potential PET-OMat, screening and relaxations of candidate slabs, 5 runs: from 8 s (at most 128 atoms) to 19 min (at most 200 atoms, 11 faces) on 16 vCPUs, summing to 24 min.", "r²SCAN+rVV10 relaxation in a fixed cell, 8 runs (4 k-points, cell with vacuum): from 35 s (66 atoms, 6 steps) to 5.0 min (198 atoms, 4 steps) on 16 vCPUs, summing to 16 min.", "r²SCAN+rVV10 single point, 20 runs: from 9 s (66 atoms, 1 k-point, cell with vacuum) to 6.4 min (132 atoms, 25 k-points, cell with vacuum) on 16 vCPUs, summing to 28 min.", "r²SCAN+rVV10 single point with band energies, 5 runs: from 10 s (66 atoms, 9 k-points, bands at 1 k-point) to 7.4 min (132 atoms, 4 k-points, bands at 14 k-points, cell with vacuum) on 16 vCPUs, summing to 20 min.", "HSE06 single point with band energies (66 atoms, 4 k-points, bands at 1 k-point): 39 s on 32 vCPUs (Intel Xeon).", "HSE06 single point, 4 runs (1 k-point, cell with vacuum): from 31 s (66 atoms) to 1.9 min (132 atoms) on 16 vCPUs (AMD EPYC), summing to 5.0 min.", "Together these used 25 vCPU-hours.", "These runs were for 6 cuts of its faces together."]}}